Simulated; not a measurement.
{"formula": "Si", "space_group": "Fd-3m", "property": "relaxed structure and ground state", "method": {"name": "optB86b-vdW", "program": "VASP 6.6.1", "in_general": "The crystal is relaxed with density functional theory in VASP, a plane-wave PAW code, using optB86b-vdW, a nonlocal van der Waals functional, with spin. DFT starts from a learned potential's guess (PET-MAD or PET-OMat) where that lies near the starting structure, and from the starting structure too where the guess goes far. A few collinear magnetic orders are tried wherever a moment survives, and the relaxation keeps the starting symmetry unless such an order lowers it. All this is at 0 K, for perfectly ordered crystals, without zero-point energy, spin–orbit coupling or a Hubbard U. VASP gives the energies, forces and stresses, and our own optimiser moves the atoms and the cell, with the stress corrected for the finite cutoff."}, "structure": {"origin_choice": 2, "cell": {"a": 5.457}, "sites": [["Si", "8a", 0.125, 0.125, 0.125]], "relaxed_in": "optB86b-vdW", "starting_structure": "a measured one from the Crystallography Open Database", "before_relaxation": {"space_group": "Fd-3m", "origin_choice": 2, "cell": {"a": 5.431}, "sites": [["Si", "8a", 0.125, 0.125, 0.125]]}}, "values": {"volume_Å3_per_atom": 20.31, "density_g_per_cm3": 2.3, "formation_energy_eV_per_atom": 0.0, "band_gap_eV": 0.62, "least_direct_gap_eV": 2.58, "magnetic_order": "none"}, "measured": ["Measured at an unlisted temperature: a = 5.431 Å (Nyman et al., Journal of the American Chemical Society, 2009; COD 4104917). The relaxed volume is 1.4% larger."], "notes_on_the_results": {"notes": ["Relaxed Si: space group Fd-3m, 2 atoms in the primitive cell, 20.31 Å³ per atom, 2.30 g/cm³", "Neighbours: Si has 4 Si at 2.36 Å [tetrahedron].", "Formation energy: 0.000 eV per atom, from Si (space group Fd-3m).", "Magnetism: no moments survive from a start with parallel spins.", "Band gap (optB86b-vdW): 0.62 eV, indirect, from Γ to a point near k = (0.86, 0, 0). The least direct gap is 2.58 eV, at Γ. Here k is in the reciprocal axes of the conventional cell."]}, "run_times": {"this_calculation": ["VASP, optB86b-vdW single point, 2 runs (2 atoms): 7 s (5×5×5 k-mesh, spin-polarised, light settings) and 7 s (8×8×8 k-mesh) on 16 vCPUs (AMD EPYC).", "The learned potential PET-OMat, finite-difference Hessian to precondition DFT's relaxation (2 atoms): 8 s on 4 vCPUs (AMD EPYC).", "VASP, optB86b-vdW relaxation (2 atoms, 6×6×6 k-mesh, 3 steps): 15 s on 16 vCPUs (AMD EPYC).", "VASP, optB86b-vdW single point with band energies (2 atoms, 8×8×8 k-mesh, bands at 139 k-points): 21 s on 16 vCPUs (AMD EPYC).", "Together these used 14 vCPU-minutes."]}}